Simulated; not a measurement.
{"material": "amorphous InGaZnO₄", "defect": "Pb in place of In", "method": "These results are calculated by density functional theory, in the hybrid HSE06 unless a key names another functional. The film is modelled by 6 periodic cells, with no surface, which were chosen from 8 for a low energy and a wide gap. First the learned potential PET-MAD-S 1.6 quenched them from the melt at about 60 K/ps, with springs to keep hot anions from pairing. r²SCAN then aged each by keeping whichever of over 100 local disturbances lowered it, and r²SCAN+rVV10 relaxed it to zero stress. Plain r²SCAN then relaxed its atoms once more. Each site is a random In atom of a cell. The film only relaxes about the defect, and isn't melted or annealed with it, so an impurity that was there during growth may be bonded otherwise. Our plane-wave PAW DFT code relaxed each charge at fixed volume and spin, first in r²SCAN (500 eV) from distorted starts and from the neighbouring charges' structures, and then in HSE06 (450 eV) from the best of those, at the k-point (¼, ¼, ¼), with Γ too for the band edges. Spin–orbit coupling and zero-point motion are left out. Charged cells have Kumagai and Oba's correction, and vertical levels that of Gake et al., both in our own code, with the film's dielectric constants from perturbation theory in r²SCAN, at Γ in one to three of its cells.", "known_error": "In our tests, mostly on vacancies, H and main-group guests in oxides and nitrides, a site's thermodynamic level in HSE06 moved by 0.05 eV in VASP at the same structures (root mean square), by 0.2 in a cell four times as large, and by 0.2 with 60% more starts, which moved a mean of six sites by 0.1. Most hardly moved, and a few by 1 eV or more. Those starts moved HSE06's vertical levels by 0.4 eV, and formation energies in both HSE06 and r²SCAN by 0.2, apart from two sites in Si₃N₄. Where we compared them, HSE06's gaps of such cells lay from about 1.5 eV under measured ones (SiO₂ and AlN) to about 1 over (Nb₂O₅), so whether a level near an edge is in a real film's gap isn't settled.", "check_against_measurements": "In HSE06, eleven vertical levels in amorphous oxides were 0.9 eV from measured absorption, photoemission and detrapping energies (root mean square), which misses our bar of 0.6, though an absorption also has the attraction that these leave out. The error in a change was 1.2 eV, against 2.1 for predicting none. HSE06's thermodynamic levels in two silicate glasses failed against redox potentials in melts: under 80% of pairs were in order, and changes were worse than predicting none. A melt compensates each charge and these cells don't, and the errors follow the defect's charge, by about 1 eV for each unit.", "definitions": "A level is the Fermi level at which two relaxed charges are equal in energy, whatever barrier lies between them. A vertical level keeps the atoms of its first charge, and has no attraction between electron and hole. Each method's edges are its own highest filled and lowest empty levels of the same cell with nothing added. They can be tail states, and they and the film's own traps can lie on the miscoordinated atoms that a fast quench leaves. U is the level at which a charge gains an electron less that at which it loses one. It is given only at sites where every carrier is on or beside the defect, and the spin on the Pb changes in both steps with no bond between anions made or broken, so its mean needn't be the difference of the mean levels. A carrier counts as spread if under about half of it lies in a sphere of 15 atoms' volume. So small a cell can't hold a shallow, hydrogen-like state. A state with no unpaired electron is spin-restricted. Each method has its own state of each charge, which is the lowest that it found, except that one with a spread carrier has to be 0.7 eV lower to count, and one with a carrier trapped elsewhere 0.5 eV. Charges that weren't tried can be lower, as the film itself can trap further carriers. A bond is any contact within 0.45 Å of the covalent radii's sum that no third atom bridges at over 80°. Formation energies have the Fermi level at the method's own valence edge, and exchange atoms with fcc Pb and tetragonal In. They leave out what the glass itself gained, where undoing the defect shows a gain. If the Pb held all the change, its formal valence would be the charge plus 3.", "charges_tried": ["+1", "0", "−1"], "sites": 6, "levels": [{"charges": "+1/0", "above_valence_edge_in_hse06_ev": {"mean": 2.11, "standard_deviation": 0.33, "sites": 6}, "below_conduction_edge_in_hse06_ev": {"mean": 0.58, "standard_deviation": 0.35, "sites": 6}, "above_valence_edge_by_site_in_hse06_ev": [1.67, 2.52, 2.41, 2.1, 1.8, 2.17], "above_valence_edge_in_r2scan_ev": {"mean": 1.15, "standard_deviation": 0.31, "sites": 6}}, {"charges": "0/−1", "above_valence_edge_in_hse06_ev": {"mean": 1.77, "standard_deviation": 0.34, "sites": 6}, "below_conduction_edge_in_hse06_ev": {"mean": 0.92, "standard_deviation": 0.37, "sites": 6}, "above_valence_edge_by_site_in_hse06_ev": [1.56, 2.15, 2.1, 1.92, 1.57, 1.3], "above_valence_edge_in_r2scan_ev": {"mean": 0.96, "standard_deviation": 0.31, "sites": 6}}, {"charges": "+1/−1", "above_valence_edge_in_hse06_ev": {"mean": 1.94, "standard_deviation": 0.31, "sites": 6}, "below_conduction_edge_in_hse06_ev": {"mean": 0.75, "standard_deviation": 0.33, "sites": 6}, "above_valence_edge_by_site_in_hse06_ev": [1.62, 2.33, 2.25, 2.01, 1.68, 1.74], "above_valence_edge_in_r2scan_ev": {"mean": 1.06, "standard_deviation": 0.28, "sites": 6}}], "vertical_levels": [{"from_charge": "+1", "to_charge": "0", "above_valence_edge_in_hse06_ev": {"mean": 2.91, "standard_deviation": 0.21, "sites": 3}, "below_conduction_edge_in_hse06_ev": {"mean": -0.22, "standard_deviation": 0.18, "sites": 3}, "above_valence_edge_by_site_in_hse06_ev": [2.79, null, null, 3.16, 2.78, null], "notes_on_hse06": ["At 3 of the 6 sites it lies within the conduction band.", "At 3 of the 6 sites there is no value, as a carrier lay away from the defect, the orbital nearest the gap wasn't the defect's, the changed state wasn't found on it, or a calculation failed. The mean leaves such sites out."]}, {"from_charge": "0", "to_charge": "+1", "above_valence_edge_in_hse06_ev": {"mean": 0.81, "standard_deviation": 0.33, "sites": 6}, "below_conduction_edge_in_hse06_ev": {"mean": 1.88, "standard_deviation": 0.36, "sites": 6}, "above_valence_edge_by_site_in_hse06_ev": [0.48, 1.1, 1.28, 0.83, 0.64, 0.52]}, {"from_charge": "0", "to_charge": "−1", "above_valence_edge_in_hse06_ev": {"mean": 2.79, "standard_deviation": 0.28, "sites": 6}, "below_conduction_edge_in_hse06_ev": {"mean": -0.1, "standard_deviation": 0.29, "sites": 6}, "above_valence_edge_by_site_in_hse06_ev": [2.64, 3.0, 3.16, 2.9, 2.55, 2.47], "notes_on_hse06": ["At 4 of the 6 sites it lies within the conduction band."]}, {"from_charge": "−1", "to_charge": "0", "above_valence_edge_in_hse06_ev": {"mean": 0.65, "standard_deviation": 0.29, "sites": 6}, "below_conduction_edge_in_hse06_ev": {"mean": 2.04, "standard_deviation": 0.34, "sites": 6}, "above_valence_edge_by_site_in_hse06_ev": [0.33, 0.96, 0.74, 0.94, 0.66, 0.28]}], "u_by_charge_in_hse06_ev": {"0": {"mean": -0.35, "standard_deviation": 0.27, "sites": 6}}, "states_in_hse06": [{"charge": "+1", "sites_where_it_is_the_lowest_of_the_charges_tried_somewhere_in_the_gap": 6, "sites_by_unpaired_electrons": {"0": 6}, "bonds_of_the_added_Pb": {"O": {"mean_number": 5.3, "mean_length_angstrom": 2.15}}, "formation_energy_in_r2scan_ev": {"mean": 1.1, "standard_deviation": 0.18, "sites": 6}}, {"charge": "0", "sites_by_where_its_carriers_lie": {"on or beside the defect": 6}, "sites_where_it_is_the_lowest_of_the_charges_tried_somewhere_in_the_gap": 0, "sites_by_unpaired_electrons": {"1": 6}, "sites_by_element_with_most_spin": {"Pb": 5, "O": 1}, "spin_on_the_added_Pb_where_the_state_has_unpaired_electrons": {"mean": 0.26, "standard_deviation": 0.02, "sites": 6}, "bonds_of_the_added_Pb": {"O": {"mean_number": 4.7, "mean_length_angstrom": 2.26}}, "formation_energy_in_r2scan_ev": {"mean": 2.25, "standard_deviation": 0.25, "sites": 6}}, {"charge": "−1", "sites_by_where_its_carriers_lie": {"on or beside the defect": 6}, "sites_where_it_is_the_lowest_of_the_charges_tried_somewhere_in_the_gap": 6, "sites_by_unpaired_electrons": {"0": 6}, "bonds_of_the_added_Pb": {"O": {"mean_number": 3.7, "mean_length_angstrom": 2.36}}, "formation_energy_in_r2scan_ev": {"mean": 3.21, "standard_deviation": 0.5, "sites": 6}}], "film": {"cells": 6, "atoms_in_a_cell": {"Ga": 15, "In": 15, "O": 60, "Zn": 15}, "atoms_of_all_its_cells_by_number_of_bonds_in_r2scan": {"Ga": {"4": 48, "5": 37, "6": 5}, "In": {"5": 43, "6": 47}, "O": {"2": 1, "3": 147, "4": 210, "5": 2}, "Zn": {"3": 1, "4": 60, "5": 28, "6": 1}}, "density_in_r2scan_rvv10_g_per_cm3": 6.09, "static_dielectric_constant_in_r2scan": 12.78, "electronic_dielectric_constant_in_r2scan": 4.14, "gap_in_hse06_ev": 2.69, "gap_in_r2scan_ev": 1.5, "cells_found_to_trap_one_hole_stably_with_nothing_added_in_hse06": "6 of 6", "level_of_that_hole_above_valence_edge_in_hse06_ev": {"mean": 0.62, "standard_deviation": 0.11, "sites": 6}, "cells_found_to_trap_one_electron_stably_with_nothing_added_in_hse06": "0 of 6"}, "run_times": ["a batch of r²SCAN relaxations in our DFT code, 86 runs (105 atoms): 16 to 787 s each on 16 vCPUs (AMD EPYC).", "a batch of r²SCAN single points in our DFT code, 6 runs (105 atoms): 10 to 14 s each on 16 vCPUs (AMD EPYC).", "a batch of HSE06 relaxations in our DFT code, 30 runs (105 atoms): 86 to 802 s each on 16 vCPUs (AMD EPYC).", "a batch of HSE06 single points in our DFT code, 12 runs (105 atoms): 35 to 735 s each on 16 vCPUs (AMD EPYC)."]}